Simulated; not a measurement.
{"formula": "Ti3Mo2Pt", "space_group": "P4/mmm", "property": "Bader charges", "method": {"name": "r²SCAN, with Bader's analysis of the density", "program": "our DFT code", "known_error": "In our tests on over 100 crystals, our DFT code's and VASP's mean charges of an element differed by 0.01 e in the median, and by about 0.3 e at most, in perchlorates, where our DFT code's match a calculation with all the electrons."}, "notes": ["Sites are numbered by element in the order of the structure's list, and are given only where an element's atoms differ by 0.05 e or more.", "A Bader charge is not an oxidation state: in a salt it's usually smaller, and in an alloy it also counts how the atoms share the space.", "Our own script averages the atoms' charges, and gives any maximum of the density on a bond between two like atoms of a non-metal or metalloid to those atoms.", "Electrons between the atoms, as in an electride, count as an atom's unless the density has a maximum there.", "The values leave out spin–orbit coupling."], "structure": {"cell": {"a": 3.171, "c": 9.338}, "sites": [["Ti", "1a", 0, 0, 0], ["Ti", "2g", 0, 0, 0.3294], ["Mo", "2h", 0.5, 0.5, 0.1688], ["Pt", "1d", 0.5, 0.5, 0.5]], "relaxed_in": "r²SCAN", "starting_structure": "a calculated one from the Alexandria database"}, "values": {"mean_charges_e": {"Ti": 1.23, "Mo": -1.04, "Pt": -1.62}, "charges_of_unlike_sites_e": {"Ti1": 1.12, "Ti2": 1.29}, "mean_basin_volumes_Å3": {"Ti": 10.1, "Mo": 20.6, "Pt": 22.5}}, "ground_state": {"method": "r²SCAN", "program": "our DFT code", "energy_above_hull_meV_per_atom": 81, "magnetic_order": "none"}, "run_times": {"this_property": ["Our DFT code, r²SCAN single point with Bader charges (6 atoms, 968 k-points): 12 s on 4 vCPUs (Intel Xeon)."]}}